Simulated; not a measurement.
{"formula": "WFe4Al3", "space_group": "P4/mmm", "property": "altermagnetism and spin splitting", "method": {"name": "r²SCAN", "program": "dft", "known_error": "Its classing of a given order agreed with a second analysis for all 137 antiferromagnets in our tests, so it is as sure as the calculated order and structure."}, "notes": ["The values leave out spin–orbit coupling.", "The remaining notes are on the crystal's structure and ground state.", "r²SCAN puts the magnetic metals Cr, Fe and Co too low in energy beside many of their compounds, so one that has been made can seem unstable, most of all where that element is among its competing phases.", "r²SCAN can give a metal moments that are too large, or that the real one lacks, and can choose the wrong order."], "structure": {"cell": {"a": 2.98, "c": 11.498}, "sites": [["W", "1a", 0, 0, 0], ["Fe", "2h", 0.5, 0.5, 0.1318], ["Fe", "2h", 0.5, 0.5, 0.3822], ["Al", "1b", 0, 0, 0.5], ["Al", "2g", 0, 0, 0.2556]], "relaxed_in": "r²SCAN", "starting_structure": "a calculated one from the Alexandria database"}, "values": {"is_altermagnet": false, "largest_spin_moment_within_a_sphere_μB": 2.22}, "ground_state": {"method": "r²SCAN", "program": "dft", "energy_above_hull_meV_per_atom": 91, "magnetic_order": "antiferromagnetic"}, "notes_on_the_results": {"notes": ["In the calculated order, spins are parallel out to 2.88 Å, and opposed in all of the Fe1–Fe1 pairs at 2.98 Å and in all of the Fe2–Fe2 pairs at 2.98 Å. An element's sites are numbered as they come in the structure. The real crystal's pattern can be another.", "It isn't an altermagnet, since a translation takes one spin's atoms to the other's, which makes the two spins' bands the same at every k-point. None of the orders that were searched is one."]}}